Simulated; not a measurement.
{"material": "amorphous SiO₂/largely crystalline HfO₂ with an oxide layer of 50% Al and 50% Po", "family": "dipole layers between amorphous silica and largely crystalline hafnia", "design": {"dopant": "Al", "codopant": "Po", "share": 50}, "added_cations_1e14_per_cm2": {"Al": 3.63, "Po": 3.63}, "method": "Learned potentials made this structure. NEP89 quenched the two films, and PET-MAD relaxed them, and then, with every mass set to 25 u, melted the middle of the stack at 5000 K, held it at 3200 K for 4.5 ps, cooled it to 1400 K in 9 ps and then to 100 K, and relaxed it. r²SCAN at 500 eV (PAW, Γ point, dipole correction) then relaxed it for up to 12 steps, towards 0.12 eV/Å. Atoms tagged 0 stayed where the potentials put them, and those tagged 2 moved as one body. The undoped stacks' and crystalline oxides' values were calculated beforehand in the DFT code, with the same PAW files. A threshold shift is the vacuum step of a blank, which is the same stack with a layer of HfO₂, less this stack's.", "check_against_measurements": "This method missed its check: for six elements, differences between mean shifts were 0.32 V off, where 0.25 was allowed and predicting no change gives 0.44. That supports a large change's direction, and not its size. The other quantities are unchecked. Measured with Al alone, in other stacks: +40 mV for each 10¹⁴/cm² (Suarez-Segovia et al., IEEE Electron Device Letters), and +0.12 V for 0.56 nm of its oxide (Zheng et al., IEEE Transactions on Electron Devices, 2022). No measured shift was compared for Po.", "limits": "There is no silicon channel, gate metal or fixed charge, and the layer was put at the interface by hand. The potentials have no explicit long-range electrostatics. PET-MAD's energies favour large dipoles more than r²SCAN's do, so it probably exaggerates differences between layers. The slab's free faces can set its gap. The melt's height is fixed by an assumed volume for each oxide, which the added thickness mostly repeats.", "note": "This is one small glass. Its step scatters from glass to glass by 0.6 to 1.2 V, depending on the layer, so only the mean of many is a prediction. A state's shares are as the DFT code divides it among the atoms, and another division would give other shares.", "zero_of_the_shifts": "The blank only adds HfO₂ to HfO₂, which should shift nothing, yet its vacuum step lies 0.26 ± 0.05 V from that of the stack with no layer, for an unknown cause. So the zero of these shifts is unsure by about that much, and those from the blank were mostly more negative than the measured ones.", "threshold_shift_of_all_cells_V": {"mean": -0.625, "standard_error": 0.078, "cells": 123, "mean_from_the_stack_with_no_layer": -0.358}, "r2SCAN": {"vacuum_step_hafnia_less_silica_eV": 0.705, "slab_gap_eV": 1.706, "highest_filled_state_shares": {"Si": 0.0, "O": 0.95, "Hf": 0.05, "Po": 0.0, "Al": 0.0}, "lowest_empty_state_shares": {"Si": 0.01, "O": 0.45, "Hf": 0.01, "Po": 0.53, "Al": 0.0}, "threshold_shift_V": -3.01, "largest_force_left_eV_per_angstrom": 0.195, "dopants": {"Al": {"effective_coordination_number": 4.1, "oxygen_bond_angstrom": 1.791, "share_of_its_oxygens_on_Si": 0.5, "share_of_its_oxygens_on_Hf": 0.43}, "Po": {"effective_coordination_number": 3.82, "oxygen_bond_angstrom": 2.07, "share_of_its_oxygens_on_Si": 0.33, "share_of_its_oxygens_on_Hf": 0.53}}, "Si_O_Si_bridges": 39, "oxygens_on_one_Si": 18, "O_O_bonds": 0}, "structure_from_the_learned_potentials": {"cell_angstrom": [10.5, 10.5, 29.0], "elements": "Si O Si Si Si O O Si O O Si O O O O O Si O Si O O O O Si O Si Si O O O O Si O O O Si Si Si O O O Si Si Si Si O Si O O O O O O Si O O Si O O O O O O O O O Si O O Si O O Hf Hf O O O O Hf O Hf O O O O O O O Hf O O O O Hf Hf O O O Hf Hf O O Hf Hf O O O Hf O O O O O O O Hf Hf O Hf O O O O O O O O Hf O Hf O Hf Hf O O Hf O Hf O Hf O Hf Hf O O O O O O Po O O O Po Po Al Al O O O O O Al Al Po O", "tags": "0001010000011000011101010110001101000011101101101010110000110100111010112122212111221112112122221221222122112211222122111122111212112112212211111111111111111111111111", "positions_angstrom": [[4.517, 4.554, 6.189], [3.075, 4.313, 6.882], [4.161, 9.939, 6.206], [7.173, 6.424, 15.814], [8.043, 7.101, 6.272], [4.276, 0.668, 10.242], [4.951, 3.144, 5.532], [3.866, 0.668, 8.687], [1.1, 3.578, 8.549], [8.564, 9.489, 8.637], [5.426, 1.963, 6.549], [6.509, 4.445, 12.925], [10.088, 2.777, 15.878], [9.339, 2.092, 8.277], [1.422, 2.11, 6.442], [8.844, 5.83, 5.675], [1.598, 0.598, 7.022], [7.844, 6.72, 14.371], [3.182, 0.826, 11.452], [7.255, 7.462, 16.981], [9.036, 8.365, 6.334], [4.062, 8.057, 10.637], [6.899, 2.22, 7.115], [0.039, 8.806, 18.802], [2.257, 0.732, 8.501], [5.579, 7.498, 10.682], [8.262, 9.076, 10.164], [7.51, 6.721, 7.769], [4.508, 1.939, 7.903], [8.569, 0.456, 6.38], [2.368, 9.956, 11.485], [10.451, 7.606, 11.856], [5.689, 4.797, 7.296], [3.35, 3.583, 13.236], [2.621, 10.382, 5.986], [6.006, 6.187, 8.068], [9.541, 4.578, 6.39], [8.461, 1.982, 6.896], [6.703, 8.552, 10.186], [5.739, 6.171, 9.671], [9.385, 8.048, 10.68], [9.264, 9.726, 7.17], [2.928, 3.647, 11.651], [2.833, 8.402, 11.674], [1.624, 3.633, 6.996], [2.345, 2.184, 11.191], [3.46, 2.162, 14.072], [5.227, 0.574, 5.734], [7.473, 4.889, 16.207], [0.638, 4.596, 6.131], [4.297, 3.973, 10.812], [5.017, 7.252, 7.347], [10.078, 6.013, 12.032], [3.569, 9.018, 14.595], [9.304, 4.631, 8.024], [4.519, 5.859, 5.198], [5.155, 7.275, 5.721], [0.322, 10.137, 7.215], [2.069, 6.806, 17.884], [0.142, 3.653, 13.112], [6.736, 7.377, 5.337], [1.508, 7.568, 11.32], [4.384, 8.617, 5.299], [4.37, 9.854, 7.845], [5.936, 7.022, 12.143], [9.854, 3.773, 10.507], [0.183, 4.527, 11.78], [8.979, 3.137, 5.874], [3.437, 8.195, 13.173], [10.008, 3.449, 8.909], [5.593, 6.282, 15.08], [1.764, 4.698, 11.334], [3.695, 2.749, 22.282], [2.097, 5.94, 19.792], [8.938, 1.338, 21.797], [3.697, 1.376, 23.756], [1.948, 3.866, 21.98], [3.632, 10.137, 19.734], [0.196, 2.752, 22.277], [7.151, 5.261, 19.31], [5.197, 0.75, 19.803], [6.54, 1.939, 11.471], [5.444, 1.338, 21.796], [3.693, 6.636, 23.727], [1.951, 2.014, 14.721], [0.305, 8.006, 20.18], [4.742, 6.962, 17.836], [1.95, 9.123, 21.968], [5.425, 6.286, 19.684], [6.908, 2.151, 16.007], [7.196, 4.197, 23.801], [1.802, 4.293, 18.494], [3.692, 4.194, 23.802], [0.199, 8.006, 22.248], [5.444, 5.344, 23.366], [8.944, 3.864, 21.985], [7.497, 10.257, 16.589], [3.701, 9.432, 23.786], [8.948, 0.082, 23.374], [0.444, 6.232, 16.781], [5.443, 3.864, 21.99], [0.198, 4.197, 23.795], [7.198, 8.003, 22.252], [3.416, 3.092, 18.443], [0.195, 6.636, 23.72], [5.441, 6.591, 21.774], [7.186, 2.488, 20.17], [9.021, 6.158, 19.581], [5.453, 9.121, 21.971], [1.948, 6.596, 21.77], [8.881, 1.936, 17.855], [4.815, 4.218, 17.298], [7.193, 1.378, 23.758], [0.2, 9.434, 23.786], [0.198, 1.378, 23.747], [8.686, 1.253, 19.767], [3.7, 8.004, 22.25], [7.193, 6.637, 23.729], [8.785, 1.193, 15.868], [3.648, 7.552, 20.06], [10.394, 2.451, 19.918], [0.042, 0.064, 15.698], [8.94, 6.593, 21.771], [7.202, 9.433, 23.792], [4.492, 2.012, 15.236], [3.832, 2.367, 20.175], [7.063, 10.44, 19.75], [1.947, 5.344, 23.359], [0.196, 5.38, 20.193], [7.193, 2.75, 22.283], [1.36, 9.362, 18.104], [7.414, 9.026, 18.258], [8.945, 5.344, 23.361], [2.146, 9.84, 14.662], [7.201, 7.709, 19.951], [5.451, 0.082, 23.375], [1.951, 1.34, 21.795], [0.15, 3.121, 18.022], [8.948, 9.121, 21.969], [1.951, 0.082, 23.372], [5.444, 9.581, 17.966], [3.394, 8.906, 18.229], [5.432, 0.509, 16.345], [3.908, 4.939, 19.725], [9.672, 4.947, 17.852], [9.342, 9.906, 18.872], [3.904, 1.07, 12.886], [8.249, 0.89, 13.878], [1.815, 1.992, 17.459], [6.88, 0.272, 12.63], [0.276, 7.658, 15.554], [9.673, 7.542, 18.1], [3.392, 10.49, 16.803], [6.32, 3.876, 11.048], [3.849, 5.997, 16.296], [1.825, 0.668, 16.142], [6.483, 6.121, 13.462], [5.139, 1.786, 18.028], [1.288, 4.849, 15.623], [5.005, 9.77, 14.71], [3.43, 7.995, 15.863], [8.264, 10.358, 11.179], [0.741, 3.428, 14.734], [0.455, 9.117, 14.667], [6.819, 3.523, 17.591], [10.382, 8.641, 13.074]]}, "structure_after_r2SCAN": {"cell_angstrom": [10.5, 10.5, 29.0], "elements": "Si O Si Si Si O O Si O O Si O O O O O Si O Si O O O O Si O Si Si O O O O Si O O O Si Si Si O O O Si Si Si Si O Si O O O O O O Si O O Si O O O O O O O O O Si O O Si O O Hf Hf O O O O Hf O Hf O O O O O O O Hf O O O O Hf Hf O O O Hf Hf O O Hf Hf O O O Hf O O O O O O O Hf Hf O Hf O O O O O O O O Hf O Hf O Hf Hf O O Hf O Hf O Hf O Hf Hf O O O O O O Po O O O Po Po Al Al O O O O O Al Al Po O", "tags": "0001010000011000011101010110001101000011101101101010110000110100111010112122212111221112112122221221222122112211222122111122111212112112212211111111111111111111111111", "positions_angstrom": [[4.517, 4.554, 6.189], [3.075, 4.313, 6.882], [4.161, 9.939, 6.206], [6.852, 5.802, 15.663], [8.043, 7.101, 6.272], [4.214, 0.614, 10.25], [4.951, 3.144, 5.532], [3.866, 0.668, 8.687], [1.1, 3.578, 8.549], [8.564, 9.489, 8.637], [5.426, 1.963, 6.549], [6.268, 4.554, 12.47], [9.785, 2.264, 15.775], [9.339, 2.092, 8.277], [1.422, 2.11, 6.442], [8.844, 5.83, 5.675], [1.598, 0.598, 7.022], [7.645, 6.275, 14.332], [2.99, 0.583, 11.369], [6.936, 6.715, 16.937], [9.036, 8.365, 6.334], [3.886, 7.777, 10.474], [6.899, 2.22, 7.115], [-0.255, 8.215, 18.642], [2.257, 0.732, 8.501], [5.46, 7.422, 10.592], [8.055, 8.94, 10.061], [7.51, 6.721, 7.769], [4.508, 1.939, 7.903], [8.569, 0.456, 6.38], [2.231, 9.694, 11.212], [10.209, 7.38, 11.69], [5.689, 4.797, 7.296], [3.162, 3.217, 13.239], [2.621, 10.382, 5.986], [6.006, 6.187, 8.068], [9.541, 4.578, 6.39], [8.461, 1.982, 6.896], [6.484, 8.471, 9.885], [5.716, 6.041, 9.663], [9.07, 7.804, 10.576], [9.264, 9.726, 7.17], [2.716, 3.369, 11.676], [2.596, 8.12, 11.446], [1.624, 3.633, 6.996], [2.118, 1.929, 11.16], [3.178, 1.758, 14.031], [5.227, 0.574, 5.734], [7.064, 4.233, 15.937], [0.638, 4.596, 6.131], [4.038, 3.724, 10.773], [5.017, 7.252, 7.347], [9.885, 5.809, 11.986], [3.271, 8.532, 14.422], [9.304, 4.631, 8.024], [4.519, 5.859, 5.198], [5.155, 7.275, 5.721], [0.322, 10.137, 7.215], [1.741, 6.186, 17.631], [-0.168, 3.362, 13.062], [6.736, 7.377, 5.337], [1.229, 7.369, 11.037], [4.384, 8.617, 5.299], [4.37, 9.854, 7.845], [5.929, 7.264, 12.102], [9.743, 3.644, 10.478], [-0.012, 4.322, 11.815], [8.979, 3.137, 5.874], [3.113, 7.794, 12.942], [10.008, 3.449, 8.909], [5.309, 5.869, 14.87], [1.587, 4.476, 11.444], [3.344, 2.072, 22.098], [1.737, 5.34, 19.595], [8.587, 0.662, 21.612], [3.346, 0.7, 23.572], [1.596, 3.19, 21.795], [3.411, 9.5, 19.558], [-0.155, 2.076, 22.093], [6.78, 4.575, 19.069], [4.939, 0.171, 19.637], [6.319, 1.869, 11.881], [5.092, 0.662, 21.612], [3.341, 5.96, 23.543], [1.637, 1.572, 14.566], [-0.023, 7.329, 19.974], [4.386, 6.402, 17.654], [1.599, 8.447, 21.784], [5.077, 5.663, 19.501], [6.606, 1.486, 15.806], [6.844, 3.521, 23.616], [1.509, 3.716, 18.3], [3.34, 3.518, 23.618], [-0.153, 7.33, 22.064], [5.092, 4.668, 23.182], [8.592, 3.187, 21.801], [7.276, 9.609, 16.41], [3.35, 8.756, 23.602], [8.597, -0.594, 23.19], [0.072, 5.741, 16.551], [5.092, 3.188, 21.806], [-0.154, 3.521, 23.61], [6.847, 7.327, 22.068], [3.127, 2.511, 18.272], [-0.157, 5.96, 23.536], [5.09, 5.915, 21.59], [6.786, 1.804, 19.955], [8.646, 5.55, 19.359], [5.101, 8.445, 21.787], [1.596, 5.92, 21.586], [8.491, 1.457, 17.721], [4.492, 3.686, 17.13], [6.841, 0.702, 23.573], [-0.152, 8.758, 23.602], [-0.154, 0.701, 23.563], [8.355, 0.629, 19.597], [3.348, 7.328, 22.065], [6.841, 5.961, 23.544], [8.513, 0.637, 15.797], [3.288, 6.914, 19.862], [10.055, 1.828, 19.759], [-0.193, -0.442, 15.622], [8.588, 5.917, 21.586], [6.851, 8.757, 23.607], [4.139, 1.525, 15.233], [3.503, 1.737, 19.98], [6.766, 9.77, 19.553], [1.596, 4.668, 23.174], [-0.178, 4.733, 19.913], [6.841, 2.074, 22.099], [1.086, 8.74, 17.971], [7.143, 8.388, 18.056], [8.594, 4.668, 23.176], [1.883, 9.403, 14.484], [6.883, 7.034, 19.753], [5.099, -0.594, 23.191], [1.6, 0.664, 21.61], [-0.164, 2.61, 17.926], [8.596, 8.445, 21.784], [1.599, -0.594, 23.188], [5.174, 8.951, 17.714], [3.116, 8.311, 18.065], [5.143, -0.075, 16.21], [3.568, 4.33, 19.538], [9.304, 4.413, 17.595], [9.075, 9.341, 18.707], [3.652, 0.712, 12.827], [8.148, 0.414, 13.758], [1.496, 1.441, 17.315], [6.664, 0.005, 12.602], [0.036, 7.174, 15.31], [9.334, 7.015, 17.884], [3.094, 9.922, 16.648], [6.04, 3.546, 10.866], [3.52, 5.459, 16.12], [1.559, 0.162, 16.013], [6.258, 6.084, 13.307], [4.854, 1.213, 17.86], [1.035, 4.373, 15.465], [4.714, 9.276, 14.518], [3.109, 7.432, 15.61], [7.973, 10.184, 11.102], [0.422, 2.948, 14.653], [0.207, 8.686, 14.533], [6.497, 2.929, 17.411], [10.152, 8.406, 12.9]]}, "run_times": ["melt and quench of 2 cells with the learned potential PET-MAD, 64 runs (166 atoms): 2,505 to 5,119 s each on 4 vCPUs (AMD EPYC, Intel Xeon).", "r²SCAN relaxation, 127 runs (166 atoms): 404 to 3,787 s each on 16 vCPUs (AMD EPYC, Intel Xeon).", "HSE06 single point, 4 runs (166 atoms): 652 to 1,815 s each on 16 vCPUs (AMD EPYC, Intel Xeon)."]}